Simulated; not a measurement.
{"material": "amorphous Mg₀.₇Nb₀.₃O₁.₂₄N₀.₁₄ on GaN", "family": "amorphous insulators on GaN and silicon carbide", "design": {"channel": "GaN", "host": "Mg", "guest": "Nb", "share": 0.3, "nitrogen": 0.1}, "what": "one cell of amorphous Mg₀.₇Nb₀.₃O₁.₂₄N₀.₁₄", "formula": "Mg35Nb15N7O62", "method": "Quenched from the melt with the learned potential PET-MAD, which also gave the vibrations, and relaxed with its cell in r²SCAN (our DFT code). The gap with vibrations is from one snapshot, so its difference from the gap at rest is noisy. A gap is at Γ. It passes over one filled level for every 20 anions, and up to as many empty ones that are spread over fewer than ten atoms. The optical permittivity is from r²SCAN in VASP.", "check_against_measurements": {"summary": "Barriers for holes were compared with 18 photoemission values from three groups, mostly of simple oxides on GaN. A change of insulator within one group's values was 0.63 eV off, against 1.03 eV for predicting no change, but among the metal oxides alone it was hardly better than predicting no change. Barriers for electrons failed the same check (1.6 eV off, no better than no change), and oxynitrides, the interface's own dipole and the other properties are unchecked.", "properties": {"barrier for holes": {"bar": "missed, with an error in a change of 0.63 eV, where 0.5 was allowed and predicting no change gives 1.03", "least_change_taken_as_resolved": "0.65 eV"}}, "failed": {"barrier for electrons": "an error in a change of 1.63 eV, against a bar of 0.50 and 1.60 for predicting no change"}}, "known_limit": "Against 12 measured cases on GaN and SiC, ten of this method's conduction edges were within about 0.8 eV, as often high as low. MgO's was about 3 eV too low, and that of an oxide of Al and Ti 1.5 eV too high. So a change in the barrier for electrons between insulators was no better than predicting none.", "caveats": ["By our own rule, a cell is partly crystallised if its cations' strongest Bragg peak is over half a perfect crystal's. Glassy ones have 0.15 to 0.4 of it, and some lie between.", "The hybrid's gaps of these glasses can miss those of real films by about 2 eV either way. Silica's is 9.9 eV against a measured 8.9 (Afanas'ev and Stesmans, 2000), and MgO's barriers on GaN are 2.3 eV for holes and 0.1 for electrons, against a measured 1.2 and 2.8 (Supardan and colleagues, 2019)."], "quench_ps": 14.4, "partly_crystallised": false, "density_g_cm3": 3.751, "optical_permittivity_zz": 3.879, "gap_ev": {"r2scan": 3.52, "hse06": 4.476, "dielectric_dependent_pbe0": 5.298, "dielectric_dependent_pbe0_with_vibrations": 4.875}, "cations": {"Mg": {"anions_around": 4.743, "median_bond_angstrom": 2.05}, "Nb": {"anions_around": 5.4, "median_bond_angstrom": 1.951}}, "largest_force_left_ev_angstrom": 0.032, "structure_from_learned_potential": {"lattice_angstrom": [[11.41, 0.0, 0.0], [0.0, 11.41, 0.0], [0.0, 0.0, 11.41]], "sites_fractional": [["O", 0.2754, 0.484, 0.8934], ["Mg", 0.3121, 0.6795, 0.2196], ["O", 0.2194, 0.7413, 0.5495], ["O", 0.2981, 0.247, 0.9813], ["Mg", 0.2469, 0.9018, 0.4844], ["O", 0.6823, 0.8354, 0.0914], ["Mg", 0.1115, 0.887, 0.1245], ["Nb", 0.3568, 0.736, 0.6711], ["O", 0.6728, 0.9062, 0.7038], ["Mg", 0.2532, 0.6651, 0.9612], ["O", 0.4778, 0.6969, 0.2724], ["O", 0.1105, 0.1429, 0.8373], ["N", 0.0686, 0.5005, 0.295], ["Nb", 0.6299, 0.988, 0.0802], ["O", 0.1499, 0.7592, 0.2641], ["O", 0.6823, 0.6429, 0.7993], ["O", 0.0569, 0.9905, 0.9964], ["O", 0.8669, 0.3947, 0.2063], ["Mg", 0.5167, 0.9611, 0.7717], ["Mg", 0.0885, 0.1175, 0.479], ["O", 0.6985, 0.0923, 0.1982], ["O", 0.7186, 0.6452, 0.5544], ["O", 0.724, 0.1379, 0.6381], ["O", 0.5298, 0.4583, 0.896], ["O", 0.3696, 0.9102, 0.3627], ["Mg", 0.7609, 0.26, 0.1552], ["Nb", 0.2383, 0.3991, 0.0272], ["Nb", 0.7814, 0.5247, 0.1394], ["Mg", 0.0173, 0.3187, 0.1663], ["Mg", 0.9897, 0.8825, 0.6203], ["O", 0.5993, 0.9718, 0.4735], ["Mg", 0.1912, 0.1031, 0.9913], ["O", 0.9644, 0.1933, 0.5726], ["Mg", 0.3773, 0.9194, 0.0247], ["Mg", 0.5183, 0.8215, 0.3899], ["O", 0.0124, 0.3433, 0.7316], ["O", 0.5251, 0.9872, 0.9475], ["Mg", 0.1342, 0.6434, 0.4169], ["O", 0.8965, 0.631, 0.0971], ["Nb", 0.3533, 0.0478, 0.2751], ["O", 0.261, 0.0102, 0.1326], ["O", 0.1171, 0.9245, 0.7405], ["O", 0.4534, 0.1333, 0.5532], ["Mg", 0.6235, 0.1076, 0.3624], ["O", 0.0758, 0.9453, 0.475], ["Nb", 0.7887, 0.7127, 0.4214], ["O", 0.6915, 0.8122, 0.3454], ["Mg", 0.5836, 0.5667, 0.2871], ["N", 0.8663, 0.4057, 0.5033], ["Mg", 0.8593, 0.0449, 0.258], ["Mg", 0.8582, 0.6822, 0.8097], ["O", 0.6143, 0.5711, 0.1079], ["O", 0.2859, 0.5617, 0.3641], ["O", 0.0696, 0.3749, 0.0097], ["N", 0.7437, 0.4093, 0.9942], ["Mg", 0.4167, 0.5729, 0.4811], ["Mg", 0.1182, 0.659, 0.6757], ["O", 0.5746, 0.2311, 0.0076], ["O", 0.5513, 0.4861, 0.4292], ["O", 0.3739, 0.7529, 0.0534], ["O", 0.1222, 0.3117, 0.4505], ["O", 0.8665, 0.5126, 0.821], ["Mg", 0.6911, 0.4697, 0.5287], ["Nb", 0.2003, 0.415, 0.3286], ["O", 0.8802, 0.2144, 0.8685], ["N", 0.6655, 0.3777, 0.7039], ["O", 0.0909, 0.5303, 0.5655], ["Nb", 0.9831, 0.1641, 0.7427], ["Nb", 0.7005, 0.483, 0.8339], ["O", 0.984, 0.7438, 0.7213], ["Mg", 0.0411, 0.8417, 0.883], ["Mg", 0.9061, 0.4901, 0.3527], ["Mg", 0.8581, 0.8031, 0.0832], ["N", 0.1986, 0.1509, 0.6275], ["O", 0.8404, 0.8671, 0.5267], ["O", 0.1937, 0.314, 0.1969], ["Nb", 0.7321, 0.9884, 0.5595], ["O", 0.4907, 0.9624, 0.1667], ["O", 0.2258, 0.5531, 0.1105], ["Mg", 0.9224, 0.0917, 0.0039], ["Mg", 0.4395, 0.158, 0.9221], ["O", 0.9571, 0.6972, 0.4107], ["Mg", 0.7899, 0.937, 0.8298], ["Nb", 0.0154, 0.3851, 0.5687], ["O", 0.3828, 0.5716, 0.6545], ["O", 0.8686, 0.8176, 0.9148], ["O", 0.2412, 0.7089, 0.7898], ["Nb", 0.2362, 0.0265, 0.7344], ["O", 0.7981, 0.0873, 0.4163], ["N", 0.7626, 0.5839, 0.3033], ["O", 0.6289, 0.2646, 0.4765], ["O", 0.3519, 0.3444, 0.424], ["O", 0.6252, 0.3651, 0.2118], ["O", 0.754, 0.046, 0.9622], ["O", 0.5497, 0.1456, 0.7818], ["O", 0.3191, 0.0295, 0.8828], ["Mg", 0.9452, 0.3824, 0.8921], ["Mg", 0.6121, 0.7356, 0.6665], ["Mg", 0.0741, 0.6342, 0.148], ["Mg", 0.3981, 0.4559, 0.7759], ["O", 0.9408, 0.9014, 0.207], ["O", 0.1073, 0.7495, 0.0158], ["O", 0.4196, 0.3208, 0.6695], ["O", 0.4782, 0.7374, 0.5375], ["N", 0.2493, 0.1111, 0.3905], ["O", 0.475, 0.7921, 0.77], ["O", 0.9187, 0.1746, 0.1537], ["Mg", 0.6986, 0.1937, 0.8776], ["Mg", 0.5343, 0.7294, 0.112], ["O", 0.3385, 0.931, 0.6442], ["O", 0.4062, 0.4105, 0.1111], ["Mg", 0.02, 0.8444, 0.3477], ["Nb", 0.3174, 0.2082, 0.5149], ["Mg", 0.5154, 0.3324, 0.3554], ["Mg", 0.8038, 0.2336, 0.5098], ["Nb", 0.5664, 0.2486, 0.6437], ["Nb", 0.555, 0.3922, 0.0542], ["O", 0.4725, 0.1613, 0.2966], ["O", 0.9071, 0.0152, 0.7239]]}, "structure_after_r2scan": {"lattice_angstrom": [[11.654, -0.233, -0.236], [-0.233, 11.351, -0.212], [-0.236, -0.212, 11.17]], "sites_fractional": [["O", 0.2746, 0.4788, 0.8898], ["Mg", 0.3117, 0.6827, 0.216], ["O", 0.2205, 0.7465, 0.5464], ["O", 0.2987, 0.2493, 0.9793], ["Mg", 0.2465, 0.9048, 0.4812], ["O", 0.6726, 0.8352, 0.0895], ["Mg", 0.107, 0.8866, 0.1208], ["Nb", 0.3549, 0.7297, 0.6699], ["O", 0.6685, 0.8998, 0.6866], ["Mg", 0.2437, 0.6627, 0.9545], ["O", 0.4749, 0.7024, 0.2617], ["O", 0.1137, 0.1431, 0.8293], ["N", 0.0739, 0.4967, 0.2903], ["Nb", 0.6229, 0.9875, 0.0747], ["O", 0.1432, 0.7613, 0.2618], ["O", 0.6702, 0.6398, 0.8092], ["O", 0.051, 0.994, 0.9953], ["O", 0.8696, 0.3969, 0.2112], ["Mg", 0.5146, 0.9581, 0.7557], ["Mg", 0.0989, 0.1232, 0.4794], ["O", 0.6982, 0.0963, 0.1965], ["O", 0.7436, 0.6347, 0.5877], ["O", 0.7255, 0.1307, 0.6324], ["O", 0.5292, 0.4516, 0.8998], ["O", 0.3642, 0.9091, 0.3595], ["Mg", 0.7639, 0.2605, 0.1594], ["Nb", 0.2384, 0.3996, 0.0261], ["Nb", 0.7795, 0.521, 0.1502], ["Mg", 0.0174, 0.3264, 0.1693], ["Mg", 0.9897, 0.8906, 0.6154], ["O", 0.5965, 0.9752, 0.4491], ["Mg", 0.1889, 0.1041, 0.9934], ["O", 0.9729, 0.1879, 0.5776], ["Mg", 0.3736, 0.9177, 0.0183], ["Mg", 0.506, 0.8211, 0.3935], ["O", 0.0117, 0.3484, 0.7408], ["O", 0.5197, 0.9833, 0.9378], ["Mg", 0.14, 0.6482, 0.4098], ["O", 0.8898, 0.6318, 0.106], ["Nb", 0.3532, 0.0475, 0.2736], ["O", 0.2587, 0.0053, 0.1291], ["O", 0.1195, 0.9233, 0.7342], ["O", 0.4641, 0.1319, 0.5386], ["Mg", 0.6201, 0.1201, 0.3545], ["O", 0.0803, 0.9496, 0.4745], ["Nb", 0.7995, 0.7024, 0.4492], ["O", 0.6709, 0.7711, 0.3886], ["Mg", 0.5977, 0.6055, 0.3082], ["N", 0.8776, 0.4021, 0.5075], ["Mg", 0.8587, 0.047, 0.2573], ["Mg", 0.845, 0.6816, 0.7831], ["O", 0.6194, 0.571, 0.117], ["O", 0.2866, 0.567, 0.3642], ["O", 0.071, 0.3763, 0.0105], ["N", 0.7396, 0.4004, 0.999], ["Mg", 0.4164, 0.5512, 0.4837], ["Mg", 0.1115, 0.6725, 0.6666], ["O", 0.5676, 0.2287, 0.0119], ["O", 0.5607, 0.4969, 0.4311], ["O", 0.3692, 0.7518, 0.0447], ["O", 0.1232, 0.3092, 0.4524], ["O", 0.8594, 0.5202, 0.8324], ["Mg", 0.7008, 0.4581, 0.5264], ["Nb", 0.201, 0.4148, 0.3344], ["O", 0.8814, 0.2162, 0.8763], ["N", 0.6741, 0.3727, 0.708], ["O", 0.0984, 0.5291, 0.5641], ["Nb", 0.9778, 0.1654, 0.7508], ["Nb", 0.6975, 0.4828, 0.8435], ["O", 0.9773, 0.7473, 0.7107], ["Mg", 0.0289, 0.8432, 0.8763], ["Mg", 0.9215, 0.4975, 0.3623], ["Mg", 0.8447, 0.7989, 0.0754], ["N", 0.2244, 0.1549, 0.6255], ["O", 0.8463, 0.8739, 0.5131], ["O", 0.1965, 0.3151, 0.1963], ["Nb", 0.7276, 0.9834, 0.5434], ["O", 0.4885, 0.9718, 0.1632], ["O", 0.2239, 0.5579, 0.1058], ["Mg", 0.9183, 0.0888, 0.0083], ["Mg", 0.4375, 0.1569, 0.9192], ["O", 0.9662, 0.6944, 0.4243], ["Mg", 0.7819, 0.9374, 0.824], ["Nb", 0.0229, 0.3827, 0.5756], ["O", 0.38, 0.5649, 0.6563], ["O", 0.8589, 0.8165, 0.905], ["O", 0.2396, 0.7058, 0.7842], ["Nb", 0.2384, 0.0287, 0.7336], ["O", 0.7967, 0.0861, 0.4142], ["N", 0.7732, 0.5781, 0.3218], ["O", 0.6391, 0.2731, 0.4739], ["O", 0.3575, 0.3597, 0.4319], ["O", 0.6334, 0.362, 0.2145], ["O", 0.7482, 0.0476, 0.9613], ["O", 0.5541, 0.1426, 0.7792], ["O", 0.3126, 0.0316, 0.8897], ["Mg", 0.9416, 0.3913, 0.8956], ["Mg", 0.6044, 0.724, 0.6678], ["Mg", 0.0718, 0.6325, 0.1389], ["Mg", 0.3967, 0.4505, 0.7778], ["O", 0.9324, 0.9009, 0.2048], ["O", 0.1015, 0.7474, 0.0056], ["O", 0.4328, 0.3183, 0.6649], ["O", 0.4728, 0.7285, 0.5371], ["N", 0.2502, 0.1147, 0.3819], ["O", 0.4761, 0.7881, 0.7715], ["O", 0.9185, 0.1772, 0.1596], ["Mg", 0.6982, 0.2029, 0.8911], ["Mg", 0.5264, 0.7192, 0.0988], ["O", 0.3461, 0.9339, 0.6518], ["O", 0.4079, 0.4159, 0.1188], ["Mg", 0.0146, 0.8416, 0.3456], ["Nb", 0.3314, 0.2114, 0.5111], ["Mg", 0.5189, 0.3435, 0.3504], ["Mg", 0.8095, 0.2315, 0.5136], ["Nb", 0.5734, 0.2435, 0.6431], ["Nb", 0.5508, 0.3908, 0.0629], ["O", 0.468, 0.1721, 0.2956], ["O", 0.9069, 0.0112, 0.73]]}, "run_times": ["r²SCAN and HSE06 on the channel's crystal in our DFT code (4 atoms): 11 s on 16 vCPUs (Intel Xeon).", "melt, quench and vibrations of the glass with PET-MAD, 6 runs (119 atoms): 837 to 2,247 s each on 4 vCPUs (AMD EPYC, Intel Xeon).", "r²SCAN relaxation of the glass in our DFT code, 6 runs (119 atoms): 185 to 485 s each on 16 vCPUs (AMD EPYC, Intel Xeon).", "levels of the glass in our DFT code, once with HSE06 and twice with dielectric-dependent PBE0, 6 runs (119 atoms): 297 to 604 s each on 16 vCPUs (AMD EPYC, Intel Xeon).", "melt and quench of the insulator on the channel with PET-MAD, 10 runs (303 atoms): 1,138 to 1,706 s each on 16 vCPUs (AMD EPYC, Intel Xeon).", "r²SCAN relaxation of the stack in our DFT code, 10 runs (393 atoms): 317 to 903 s each on 16 vCPUs (AMD EPYC, Intel Xeon)."]}